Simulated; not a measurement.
{"formula": "BaClF", "space_group": "P4/nmm", "property": "the elastic constants, and the bulk, shear and Young's moduli, in HSE06+D3", "method": {"name": "small strains in HSE06, starting from the crystal as relaxed in HSE06+D3", "program": "dft", "run_in": "HSE06+D3", "as_run": ["The DFT code strained the relaxed crystal in HSE06+D3. Its stresses are corrected for a coarse k-mesh by runs of r²SCAN+rVV10."], "in_general": "The crystal is relaxed in HSE06, with D3 dispersion if its ground state is in HSE06+D3 or has layers, chains or molecules, and strained slightly along each independent direction, in its magnetic order. Each cell's atoms are relaxed on a coarse k-mesh, and r²SCAN's change of stress on a fine one corrects for that, except in magnetic, correlated or nearly gapless insulators. The moduli are Hill's means at 0 K. The DFT code relaxes the crystal and each strained cell's atoms, and gives the stresses. Our own scripts combine them and fit the constants."}, "notes": ["The DFT code strained the relaxed crystal in HSE06+D3. Its stresses are corrected for a coarse k-mesh by runs of r²SCAN+rVV10."], "values": {"bulk_modulus_in_HSE06+D3_in_GPa": 49, "shear_modulus_in_HSE06+D3_in_GPa": 22, "Young's_modulus_in_HSE06+D3_in_GPa": 57}, "structure": {"origin_choice": 2, "cell": {"a": 4.347, "c": 7.187}, "sites": [["Ba", "2c", 0.25, 0.25, 0.2059], ["Cl", "2c", 0.25, 0.25, 0.6463], ["F", "2a", 0.75, 0.25, 0]], "relaxed_in": "HSE06+D3", "starting_structure": "a measured one from the Crystallography Open Database"}, "notes_on_the_results": {"notes": ["Elastic constants in GPa (atoms relaxed under strains of about 1%, x along a and y in the plane of a and b): C₁₁ = 79.1, C₁₂ = 27.8, C₁₃ = 38.4, C₃₃ = 70.6, C₄₄ = 21.4, C₆₆ = 26.3.", "A polycrystal, by Hill's mean: bulk modulus 48.6 GPa, shear modulus 21.8 GPa, Young's modulus 56.8 GPa, Poisson's ratio 0.31.", "Held at HSE06+D3's lattice and not its own, and with its atoms relaxed, r²SCAN+rVV10 gives a bulk modulus of 53.4 GPa and a shear modulus of 22.9 GPa."]}, "run_times": {"this_calculation": ["r²SCAN+rVV10 relaxation in a fixed cell for the elastic constants, 3 runs (6 atoms, 128 k-points, 4 steps): 20 to 40 s each on 4 vCPUs, summing to 93 s.", "r²SCAN+rVV10 relaxation in a fixed cell for the elastic constants, 2 runs (6 atoms, 128 k-points, 5 steps): 8 to 9 s each on 16 vCPUs (AMD EPYC).", "HSE06+D3 relaxation in a fixed cell for the elastic constants, 4 runs (6 atoms, 32 k-points): from 17 s (3 steps) to 40 s (4 steps) on 16 vCPUs, summing to 1.9 min.", "r²SCAN+rVV10 single point for the elastic constants, 8 runs (6 atoms): from 4 s (32 k-points) to 7 s (128 k-points) on 4 vCPUs, summing to 39 s.", "Together these used 44 vCPU-minutes."]}}